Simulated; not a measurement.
{"formula": "Ti3O3N2", "space_group": "Cm", "property": "point defect", "of": {"defect": "O vacancy", "site": ["O", "2a", 0.9099, 0, 0.559]}, "method": {"name": "r²SCAN supercell at one k-point, searched from several starting structures in PBEsol, corrected for its size, and set against HSE06's band edges", "program": "VASP 6.6.1, with our DFT code for the band edges and the permittivity, and pydefect 0.10.1 for the correction", "known_error": "Seven anion vacancies' levels were 0.6 eV from measured ones on average; formation energies were 0.5 eV off for Schottky and Frenkel pairs, nearly all in halides, and a like calculation of neutral oxygen vacancies was 0.8 eV off."}, "notes": ["In such a compound of Ti, HSE06's gap may be too wide as well as too narrow, and the levels' depths err with it. The edges' error also passes into the formation energies of charged states, and of those with a shallow or localised carrier.", "The remaining notes are on the crystal's structure and ground state.", "The gap in r²SCAN is typically 20 to 30% too narrow, by our tests."], "caution": "Some of these results are doubtful; see the notes after them.", "values": {"host_band_gap_eV": 2.98, "stable_charges": [2, 1], "further_charges_may_be_stable": true, "transition_levels": [{"charges": "+2/+1", "above_valence_band_eV": null, "below_conduction_band_eV": null}], "formation_energy_with_fermi_level_at_valence_band_top_eV": {"+2": -2.59, "+1": null}, "formation_energy_with_fermi_level_in_mid_gap_eV": 0.39, "growth_for_these_energies": {"chemical_potentials_from_elements_at_0_K_eV": {"O": -3.0}, "in_equilibrium_with": ["the phases into which the crystal would decompose, in its place", "solid Ti₈N₉ from our own calculations", "solid TiO₂ from the Materials Project"]}, "unpaired_electrons": {"+2": 0, "+1": 1}}, "structure": {"cell": {"a": 9.812, "b": 3.777, "c": 9.899, "beta": 90.57}, "sites": [["Ti", "2a", 0, 0, 0], ["Ti", "2a", 0.0079, 0, 0.3932], ["Ti", "2a", 0.0652, 0, 0.6951], ["Ti", "2a", 0.675, 0, 0.1936], ["Ti", "2a", 0.7204, 0, 0.4966], ["Ti", "2a", 0.73, 0, 0.8882], ["O", "2a", 0.1121, 0, 0.1842], ["O", "2a", 0.5503, 0, 0.0184], ["O", "2a", 0.6155, 0, 0.6898], ["O", "2a", 0.8186, 0, 0.3256], ["O", "2a", 0.909, 0, 0.8215], ["O", "2a", 0.9099, 0, 0.559], ["N", "2a", 0.1694, 0, 0.8663], ["N", "2a", 0.1708, 0, 0.5209], ["N", "2a", 0.5591, 0, 0.3649], ["N", "2a", 0.8192, 0, 0.0599]], "relaxed_in": "r²SCAN", "starting_structure": "a calculated one from the Alexandria database"}, "ground_state": {"method": "r²SCAN", "program": "our DFT code", "energy_above_hull_meV_per_atom": 36, "magnetic_order": "none"}, "notes_on_the_results": {"notes": ["Charges from +2 to 0 were calculated, in a supercell of 80 atoms whose images lie 9.8 Å apart. There, at one mean-value k-point, away from Γ, VASP relaxed seven defect structures with PBEsol, and then, with r²SCAN, the best at each charge that the defect held. A relaxation stops, often at its first step in the second functional, once it is predicted to gain under 4 meV more in the first or 8 meV in the second, and that gain is counted. One that runs out of steps may have up to 50 meV left. The size correction (after Kumagai and Oba) uses a static permittivity of 26 to 57 by axis. Of three sites it is on the one that is lowest at a charge of +2, by 0.91 and 1.00 eV in PBEsol. Its other charges were started only there, and on another site its levels may differ. Of the six sites that O has, only three were calculated.", "Aligned by the mean electrostatic potential, HSE06's valence-band top lies 0.41 eV below r²SCAN's, and its conduction-band bottom 0.51 eV above r²SCAN's, whose gap is 2.06 eV with the supercell's settings. Unless it is said below, a deep level stays put while those edges move, so its depth changes by that edge's shift.", "It isn't known whether the defect can turn negative.", "At a charge of +2, its 3 nearest Ti (at first 1.91 to 2.02 Å away) move about 0.25 Å outwards. At a charge of +1 the defect has the localised electron. 33% of its orbital is on one Ti, with 42% in all on two more Ti nearby. The first Ti's 2 bonds to N, of 1.89 to 2.12 Å, lengthen by between 0.00 and 0.07 Å, and its 4 bonds to O, of 1.95 to 2.09 Å, change by between −0.03 and +0.10 Å.", "By these energies the crystal can't form from N₂ and O₂ at 1000 K and 1 bar (−1.03 eV for N and −1.10 eV for O), so, of the growths that its competing phases allow, the one that needs the least of those gases is taken, whether or not it is the best. These energies put the crystal 36 meV per atom above its competing phases of other formulas, so it is taken as level with them, which narrows the chemical potentials' range or fixes them.", "The following capture's numbers are only for information, and aren't settled, since the energy of one of its two charges isn't. At a charge of +1 the defect can capture a hole from the valence-band top, which frees 2.49 eV. The atoms then move, by 1.1 amu^½ Å in mass-weighted distance, and give 0.47 eV to phonons, so the emission peaks at 2.01 eV. Of that relaxation, 0.19 eV is the correction for the cell's size, mostly for the ions' polarisation beyond it. The motion and its forces are only those within the cell. By the forces that set off that motion, the phonons' mean energy is 72 meV, and so the Huang–Rhys factor is 6.6. That makes the band 0.43 eV wide at half its height in the cold, and 0.46 eV at 300 K. The two states' parabolas cross 2.1 eV up, which is the classical barrier to capture without light. Any error in HSE06's gap passes into these energies.", "At a charge of +1 the electron is loosely trapped. In our tests such ones came out up to 1.1 eV deeper than in HSE06, so that charge's energy and levels aren't settled. With the Fermi level at the valence-band top, N on O's site and a distant vacancy of N together cost 4.0 eV less, so there this vacancy may turn into such a pair. Whether a charge more negative than +1 is stable isn't known, since that turns on an energy that this method can't give.", "These numbers aren't settled, and are only for information. With the Fermi level at the valence-band top, the formation energy came out at −0.10 eV at a charge of +1 and 2.86 eV or less at 0. A bound isn't a run's energy, but that of the next charge with a weakly bound carrier added. A localised carrier's energy is from an orbital of the distorted cell without it, and moves with its band edge from r²SCAN to HSE06. Counted from the valence-band top, the runs put the level (+2/+1) at 2.49 eV.", "With the Fermi level less than 1.29 eV above the valence-band top its energy is below zero, so it would form until it had pushed the Fermi level back.", "The remaining notes are on the crystal's structure and ground state.", "Another structure of this formula, one from the Materials Project in space group Cm too but with its atoms arranged differently, lies 26 meV per atom below the crystal."]}, "run_times": {"this_property": ["Our DFT code, r²SCAN single point (16 atoms, 48 k-points): 12 s on 4 vCPUs (AMD EPYC).", "Our DFT code, HSE06 single point with band energies (16 atoms, 60 k-points, bands at 4 k-points): 2.1 min on 16 vCPUs (AMD EPYC).", "Our DFT code, r²SCAN single point with band energies (16 atoms, 108 k-points, bands at 4 k-points): 21 s on 4 vCPUs (AMD EPYC).", "Our DFT code, r²SCAN DFPT Γ-point phonons, permittivity and Born charges with their ground state (16 atoms, 80 k-points, further k-points of its own for the field's response): 61 s on 16 vCPUs (AMD EPYC).", "pydefect, finite-size charge corrections, 10 runs: 2 to 4 s each on 4 vCPUs, summing to 26 s.", "Its runs, timed or not, include those on the perfect crystal, and any on an element, but not those behind its hull of competing phases."]}}